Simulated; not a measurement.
{"formula": "CsNbF6", "space_group": "R-3", "property": "relaxed structure and formation energy", "method": {"name": "r²SCAN", "program": "dft", "known_error": "On oxides and halides in our tests, it missed measured formation enthalpies by 0.07 eV per atom and volumes by 1% on average. Its competing phases and elements may have used one too. Put on one zero, their energies agreed within 0.13 meV per atom in nine of ten, but about one magnetic run in fifty ended in another state."}, "notes": ["A learned potential took the relaxation's first steps, and DFT finished it. No distortion of lower symmetry was looked for, except any that an order of spins or orbitals brings, so the crystal may be unstable against one.", "The hull is built from a list of measured and predicted phases of these elements, in the same method. Most of those were relaxed by a learned potential and then loosely by DFT, which in a few left the potential's cell as it was.", "In our tests the cohesive energies of 22 transition metals missed by 0.4 eV per atom on average, and a compound carries its elements' errors in proportion.", "The formation energy is relative to bcc Cs, bcc Nb and F₂ molecules.", "The gap of a halide in r²SCAN is typically 25 to 35% too narrow, by our tests."], "values": {"formation_energy_eV_per_atom": -3.428, "energy_above_hull_meV_per_atom": 0, "cohesive_energy_eV_per_atom": 4.98, "band_gap_eV": 6.21, "gap_is_direct": false, "least_direct_gap_eV": 6.24, "density_g_per_cm3": 3.89, "volume_Å3_per_atom": 18.11, "magnetic_order": "none", "dimensions_of_bonding": 3, "is_polar": false, "nearest_neighbours_Å": {"Nb–F": 1.91, "Cs–F": 3.11}, "neighbours": {"Cs": "12 F (6 at 3.11 and 6 at 3.31 Å) [distorted CsF₁₂ cuboctahedron]", "Nb": "6 F at 1.91 Å [NbF₆ octahedron]", "F": "1 Nb at 1.91 Å and 2 Cs at 3.11 and 3.31 Å"}, "lowest_mixture_of_other_formulas": [{"formula": "CsNb2F11", "space_group": "P2_1/c", "share_of_atoms": 0.583, "formation_energy_eV_per_atom": -3.396, "structure_is_by_analogy": true}, {"formula": "Cs2NbF7", "space_group": "P2_1/c", "share_of_atoms": 0.417, "formation_energy_eV_per_atom": -3.379, "structure_is_by_analogy": true}], "energy_above_that_mixture_meV_per_atom": -39}, "measured": ["Measured at an unlisted temperature: a = 7.866 Å and c = 8.162 Å (Progress in Molten Salt Chemistry 1, ISBN: 2-84299-249-0, Elsevier, page 1, 2000; COD 1535197). The relaxed volume is 0.6% smaller. In the measured cell, the relaxed fractional coordinates put every atom within 0.08 Å of its measured place.", "Measured: volume 18.22 Å³/atom (diffraction)."], "structure": {"cell": {"a": 7.869, "c": 8.106}, "sites": [["Cs", "3a", 0, 0, 0], ["Nb", "3b", 0, 0, 0.5], ["F", "18f", 0.0502, 0.2162, 0.6381]], "relaxed_in": "r²SCAN", "before_relaxation": {"source": "a measured one from the Crystallography Open Database", "space_group": "R-3", "cell": {"a": 7.866, "c": 8.162}, "sites": [["Cs", "3a", 0, 0, 0], ["Nb", "3b", 0, 0, 0.5], ["F", "18f", 0.0584, 0.2157, 0.6348]]}}, "notes_on_the_results": {"notes": ["Another structure of this formula, one built by analogy with a form of KNbF₆, in space group P4_2/mcm, lies 18 meV per atom above the crystal.", "The relaxed crystal is itself among the listed phases, one from the Materials Project, and the Materials Project or the COD lists a sample in its space group.", "No moments survive from a start with parallel spins.", "The band gap is indirect, from a point near k = (0, 0.4, 0.09) to the zone-boundary point k = (0.5, 0.5, 0). The least direct gap lies at the zone-boundary point k = (0.5, 0.5, 0). Here k is in the reciprocal axes of the conventional cell."]}, "run_times": {"relaxation_and_ground_state": ["r²SCAN single point, 2 runs (8 atoms): 5 s (81 k-points, spin-polarised) and 5 s (275 k-points) on 4 vCPUs (AMD EPYC).", "r²SCAN relaxation (8 atoms, 81 k-points, 4 steps): 7 s on 4 vCPUs (AMD EPYC).", "r²SCAN single point with band energies, 3 runs (8 atoms, 81 k-points): from 4 s (bands at 15 k-points) to 8 s (bands at 75 k-points) on 4 vCPUs (AMD EPYC), summing to 20 s.", "Together these used 2.5 vCPU-minutes."]}}